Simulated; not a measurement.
{"formula": "YAlSe3", "space_group": "Ama2", "property": "spin–orbit splittings at the band edges", "method": {"name": "r²SCAN with spin–orbit coupling", "program": "dft", "known_error": "In our tests on 11 semiconductors with no atom heavier than tellurium, r²SCAN's split-off energies were typically 5% under the measured ones (in Carrier and Wei, arXiv:cond-mat/0403409), while its gaps are usually too narrow, and its spin splittings have had only one test against measurement (Sakano et al., arXiv:1205.3005)."}, "notes": ["The bands, and so the gap, were made self-consistent with spin–orbit coupling, with no atom moved.", "The remaining notes are on the crystal's structure and ground state.", "The gap in r²SCAN+rVV10 is typically 20 to 30% too narrow, by our tests."], "caution": "The crystal's structure or ground state is in some doubt; see the notes after the results.", "values": {"r²SCAN_gap_without_the_coupling_eV": 2.3, "r²SCAN_gap_with_the_coupling_eV": 2.19, "valence_top_at": "Γ", "conduction_bottom_at": "Γ", "valence_spin_splitting_meV": 0, "valence_spin_splitting_coefficient_α_eV_Å": 0.05, "conduction_spin_splitting_meV": 0, "conduction_spin_splitting_coefficient_α_eV_Å": 0.07}, "structure": {"cell": {"a": 4.005, "b": 21.856, "c": 6.589}, "sites": [["Y", "4b", 0.25, 0.1692, 0], ["Al", "4b", 0.25, 0.3805, 0.0677], ["Se", "4b", 0.25, 0.0718, 0.7078], ["Se", "4b", 0.25, 0.2807, 0.2311], ["Se", "4b", 0.25, 0.3914, 0.7138]], "relaxed_in": "r²SCAN+rVV10", "starting_structure": "a calculated one from the Alexandria database"}, "ground_state": {"method": "r²SCAN+rVV10", "program": "dft", "energy_above_hull_meV_per_atom": 35, "magnetic_order": "none"}, "notes_on_the_results": {"notes": ["Without the coupling, neither edge is a threefold level that lies clear of the other bands, so no split-off energy is given.", "Spins at the valence edge: the band's two branches lie within 1 meV of each other. Near Γ they part by 2αk, with a linear coefficient α of 0.05 eV Å along [0 1 0], under 0.05 along [1 0 0], and next to nothing at right angles to both. The spins turn the opposite way to k as k goes round the point, in Dresselhaus's pattern. Their component along any one axis makes up at most 59% of their squared length, with each direction of k weighted by its splitting squared. Rashba's pattern makes up 1% of the spins' squared length, with the same weights.", "Spins at the conduction edge: the band's two branches lie within 1 meV of each other. Near Γ they part by 2αk, with a linear coefficient α of 0.07 eV Å along [1 0 0] and next to nothing across it. The spins keep mostly to one axis, along [0 1 0]. Their component along it makes up 100% of their squared length, with each direction of k weighted by its splitting squared. Rashba's pattern makes up 45% of the spins' squared length, with the same weights.", "The remaining notes are on the crystal's structure and ground state.", "Another structure of this formula, one from Alexandria in space group Pm, lies 10 meV per atom below the crystal."]}, "run_times": {"this_property": ["r²SCAN single point, 2 runs (10 atoms): 9 s (36 k-points) and 20 s (144 k-points) on 4 vCPUs (AMD EPYC).", "r²SCAN single point with band energies, 2 runs (10 atoms, 36 k-points): 10 s (bands at 9 k-points) and 25 s (bands at 61 k-points) on 4 vCPUs (AMD EPYC).", "r²SCAN+SOC single point with band energies (10 atoms, 36 k-points, with a search for the band edges over many further k-points): 47 s on 16 vCPUs (AMD EPYC).", "Together these used 17 vCPU-minutes."]}}